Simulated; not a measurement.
{"formula": "CdS", "space_group": "F-43m", "property": "a dopant's or impurity's charge states, levels and formation energy", "of": {"defect": "O on S's site"}, "series": ["Guests on S's site in CdS (F-43m)", "O on S's site in different crystals"], "results": {"r²SCAN": {"method": {"name": "r²SCAN supercell at one k-point, searched from several starting structures in PBEsol, corrected for its size, and set against HSE06's band edges, with the energies of the states that are stable or nearly so from a larger supercell of 128 atoms", "program": "VASP 6.6.1 for the supercells and the alignment of the band edges, and our DFT code for the host's permittivities, gap in HSE06 and competing phases, with our own scripts for the search, the relaxations and the size correction", "known_error": "As it's run here, against 16 measured levels of s and p elements on a site (12 in Si or Ge), this method was 0.09 eV off on average, or 7% of the gap (34% at worst), where guessing mid-gap is 31% off. That passed our mark. It gave no value for 2 more. The tests of the method as it's run here weren't blind: the calculation, and our rules for which values count, were refined after results on those cases had been seen, though nothing was fitted to them. Formation energies were checked only for 8 interstitial 3d metals in Si, and were 0.43 eV (16%) from measured ones on average, and mostly too low.", "formation_energies": "They are VASP's, all raised by 0.15 eV, which is our DFT code's difference from it on single points at a charge of 0, each with its own elements. That is because VASP's PAW files here are lighter."}, "values": {"host_band_gap_in_HSE06_eV": 2.11, "stable_charges": [0], "transition_levels": [], "formation_energy_with_fermi_level_at_valence_band_top_eV": {"+2": 1.1, "0": 0.59, "-1": 3.4}, "formation_energy_with_fermi_level_in_mid_gap_eV": 0.59, "growth_for_these_energies": {"favours_the_defect": "most", "chemical_potentials_from_elements_at_0_K_eV": {"O": -1.89, "S": -0.99}, "in_equilibrium_with": ["solid CdO from the Materials Project"]}}, "bader_charges": {"method": "Bader's partition of r²SCAN's density in our DFT code, on VASP's structures and spins, in units of e. They are usually much smaller than formal charges.", "by_the_cell's_charge": {"0": {"guest": -1.2, "atom_that_it_replaces": -0.94, "nearest_neighbours": [{"element": "Cd", "count": 4, "mean_charge": 1.02, "in_the_perfect_crystal": 0.94}]}}}, "second_code": {"method": "Our DFT code repeated the stable states in r²SCAN as single points on VASP's structures and spins, with its own PAW files and its own energies of the elements. It then searched each for a lower electronic state, with the spin free and the atoms held. The structures, the band edges, any change in a larger supercell and any hydrogen-like estimate are taken from the first calculation, so those aren't checked.", "formation_energy_from_the_elements_in_mid_gap": {"dft_eV": -0.31, "difference_as_percent": 32.6}, "search_by_charge": {"0": "It found no state more than 0.05 eV lower."}}}, "HSE06": {"method": {"name": "HSE06 supercell at one k-point, with the atoms relaxed from where r²SCAN left them after a search in PBEsol, and corrected for its size, with r²SCAN's changes of energy in a larger supercell of 128 atoms", "program": "Our DFT code, after the semilocal runs in VASP 6.6.1, with our own scripts for the search, the relaxations and the size correction", "known_error": "As it's run here, against 18 measured levels of s and p elements on a site (13 in Si or Ge), this method was 0.08 eV off on average, or 9% of the gap (36% at worst), and mostly too high, where guessing mid-gap is 32% off. That passed our mark. The tests of the method as it's run here weren't blind: the calculation, and our rules for which values count, were refined after results on those cases had been seen, though nothing was fitted to them."}, "values": {"host_band_gap_eV": 2.11, "stable_charges": [0], "transition_levels": []}}, "DD-RSH-CAM": {"method": {"name": "DD-RSH-CAM supercell at one k-point, with the atoms relaxed from where r²SCAN left them after a search in PBEsol, and corrected for its size, with r²SCAN's changes of energy in a larger supercell of 128 atoms", "program": "Our DFT code, after the semilocal runs in VASP 6.6.1, with our own scripts for the search, the relaxations and the size correction", "known_error": "As it's run here, against 16 measured levels of s and p elements on a site (13 in Si or Ge), this method was 0.10 eV off on average, or 10% of the gap (42% at worst), and mostly too high, where guessing mid-gap is 31% off. That passed our mark. It gave no value for 2 more. The tests of the method as it's run here weren't blind: the calculation, and our rules for which values count, were refined after results on those cases had been seen, though nothing was fitted to them."}, "values": {"host_band_gap_eV": 2.68, "stable_charges": [2, 0], "transition_levels": [{"charges": "+2/0", "above_valence_band_eV": 0.33, "below_conduction_band_eV": 2.35}]}}}, "formation_energy_from_the_elements_in_mid_gap": {"about": "The guest comes from its element at 0 K, and any atom that it replaces returns to its own, so no compound limits their chemical potentials. The Fermi level is in the middle of HSE06's gap, and each method has its own lowest charge there. The elements have r²SCAN's structures and magnetic orders in each method, but for weak moments and moves worth under 0.05 eV, and any change that r²SCAN found in a larger supercell is added in each. Unless it's noted otherwise, the r²SCAN and rev-vdW-DF2 values are VASP's, shifted by our DFT code's difference from it on single points in r²SCAN. The HSE06 value comes from the same code and supercells as its levels, with no dispersion forces. The rev-vdW-DF2 value comes from single points in VASP on r²SCAN's structures and spins, at each charge within 0.5 eV of the lowest in r²SCAN. HSE06's and rev-vdW-DF2's formation energies haven't been checked against measurements.", "r²SCAN": {"program": "VASP, shifted towards our DFT code", "charge": 0, "energy_eV": -0.31}, "HSE06": {"program": "our DFT code", "charge": 0, "energy_eV": -0.05, "by_charge_with_fermi_level_at_valence_band_top_eV": {"0": -0.05}}, "rev-vdW-DF2": {"program": "VASP, shifted towards our DFT code", "charge": 0, "energy_eV": -0.51}, "agreement": {"on_the_sign": "too near zero to tell", "spread_eV": 0.46, "spread_as_percent_of_the_mean_size": 159}}, "explaining_quantities": {"about": "These are for the first supercell, and the charges that came out stable, except those whose energy is only an estimate. Each functional relaxes from the last one's structure, and stops once it's predicted to gain under 8 meV more (16 in r²SCAN, after its first step), so distances may be a few hundredths of an Å off its own minimum, or still the last one's. One k-point can split bonds that should be equal, by as much as 6% for a soft centre in a narrow gap, and so a splitting of that size doesn't show a real distortion. A guest's move off its site may be false too. Orbitals are Kohn–Sham ones at the supercell's one k-point, which misses the band edges, and count from that functional's own valence-band top with no correction for the cell's charge, so they aren't transition levels. The nearest atoms needn't all be bonded.", "host_band_edges_on_r²SCAN's_structure_with_the_mean_potentials_aligned": {"r²SCAN": {"valence_band_top_eV": 0.0, "conduction_band_bottom_eV": 1.54}, "HSE06": {"valence_band_top_eV": -0.38, "conduction_band_bottom_eV": 1.72}}, "host_static_permittivity_in_r²SCAN_principal_values": [9.1, 9.1, 9.1], "r²SCAN": {"moments_and_shares": "within VASP's atomic spheres", "nearest_atoms_of_the_replaced_atom_Å": {"Cd": [2.54, 2.54, 2.55, 2.55]}, "by_charge": {"0": {"no_atom_moved_in_this_functional": true, "nearest_atoms_Å": {"Cd": [2.28, 2.28, 2.29, 2.29]}, "guest_off_its_site_Å": 0.0, "largest_move_of_a_host_atom_Å": 0.27, "the_cell's_moment_μB": 0, "highest_filled_orbital": {"eV": -0.08, "percent_on_the_guest": 1}, "lowest_empty_orbital": {"eV": 2.13, "percent_on_the_guest": 5}}}}, "HSE06": {"moments_and_shares": "Hirshfeld's and Voronoi's, in our DFT code", "nearest_atoms_of_the_replaced_atom_Å": {"Cd": [2.54, 2.54, 2.55, 2.55]}, "by_charge": {"0": {"no_atom_moved_in_this_functional": true, "nearest_atoms_Å": {"Cd": [2.28, 2.28, 2.29, 2.29]}, "guest_off_its_site_Å": 0.0, "largest_move_of_a_host_atom_Å": 0.27, "the_cell's_moment_μB": 0, "highest_filled_orbital": {"eV": -0.11, "percent_on_the_guest": 1}, "lowest_empty_orbital": {"eV": 2.75, "percent_on_the_guest": 6}}}}, "DD-RSH-CAM": {"moments_and_shares": "Hirshfeld's and Voronoi's, in our DFT code", "nearest_atoms_of_the_replaced_atom_Å": {"Cd": [2.54, 2.54, 2.55, 2.55]}, "by_charge": {"+2": {"nearest_atoms_Å": {"S": [1.64], "Cd": [2.35, 2.36, 3.12]}, "guest_off_its_site_Å": 1.36, "largest_move_of_a_host_atom_Å": 1.51, "the_cell's_moment_μB": 0, "highest_filled_orbital": {"eV": -0.17, "percent_on_the_guest": 1}, "lowest_empty_orbital": {"eV": 3.38, "percent_on_the_guest": 4}}, "0": {"nearest_atoms_Å": {"Cd": [2.25, 2.25, 2.26, 2.27]}, "guest_off_its_site_Å": 0.01, "largest_move_of_a_host_atom_Å": 0.29, "the_cell's_moment_μB": 0, "highest_filled_orbital": {"eV": -0.12, "percent_on_the_guest": 1}, "lowest_empty_orbital": {"eV": 3.34, "percent_on_the_guest": 6}}}}}, "structure": {"host": {"relaxed_in": "r²SCAN", "relaxed_by": "our DFT code", "cell": {"a": 5.878}, "sites": [["Cd", "4a", 0, 0, 0], ["S", "4c", 0.25, 0.25, 0.25]], "starting_structure": "a measured one from the Crystallography Open Database"}, "defect_in_r²SCAN": {"supercell_vectors_Å": [[-8.816, 0.0, 8.816], [0.0, 8.816, 8.816], [-8.816, 8.816, 0.0]], "the_16_nearest_atoms_from_the_guest_by_charge_Å": {"0": [["Cd", 1.32, -1.31, 1.32], ["Cd", -1.32, -1.31, -1.32], ["Cd", 1.32, 1.33, -1.32], ["Cd", -1.32, 1.33, 1.32], ["S", 2.9, -2.89, 0.01], ["S", 2.89, -0.01, 2.9], ["S", 0.01, -2.89, 2.9], ["S", 2.89, 0.02, -2.9], ["S", -2.9, 0.02, 2.9], ["S", 2.89, 2.9, -0.01], ["S", -0.02, -2.9, -2.9], ["S", -2.9, -2.89, -0.02], ["S", -2.9, 2.9, 0.01], ["S", -0.01, 2.9, 2.9], ["S", 0.01, 2.9, -2.9], ["S", -2.9, -0.01, -2.9]]}}}, "notes": {"on all the methods": ["Charges from +2 to −2 were calculated, in a supercell of 54 atoms whose images lie 12.5 Å apart. There, at one mean-value k-point, away from Γ, VASP relaxed 26 defect structures with PBEsol, and then, with r²SCAN, the best at each charge that the defect held. A relaxation stops, often at its first step in the second functional, once it is predicted to gain under 4 meV more in the first or 8 meV in the second (16 after its first step), and that gain is counted. One that runs out of steps may have up to 50 meV left. The size correction (after Kumagai and Oba) uses a static permittivity of 9.1. Of the structures in PBEsol, 4 began from random distortions, at a charge of 0. Where PBEsol left other forms near the best there, the lowest few were relaxed in r²SCAN too. Last, four in PBEsol began from the best structure of a nearby charge. That stage found no clearly lower state that is counted.", "An electron that might trap itself beside it wasn't sought.", "Only the nearest neighbours are listed, so longer bonds may be left out.", "Every value leaves out spin–orbit coupling, which in r²SCAN narrows the host's gap by 0.02 eV (1%).", "The host was relaxed with its symmetry kept. On a coarser k-mesh that both codes took, VASP's gap with the supercell's PAW files differs from our DFT code's in HSE06 by −0.006 eV (−0.3%), and in DD-RSH-CAM by +0.008 eV (+0.3%).", "DD-RSH-CAM's share of exact exchange comes from the electronic permittivity in r²SCAN, and wasn't made self-consistent. Fitted to the screening in the random-phase approximation on r²SCAN's bands, its inverse range is 1.23 Å⁻¹.", "The search can still miss a lower structure. In 91 settled defects of a random sample, twelve further random starting structures at each charge that they held lowered the least energy at some Fermi level by over 0.1 eV in 11, in r²SCAN's first supercell. The median of those falls was 0.4 eV (17% of the gap), and the largest 1.9 eV. Counting unstable charges too, 27 of 424 states fell by over 0.1 eV. This record's values include no such further random structures.", "To scale any error here, 0.1 eV is 4.7% of this crystal's gap in HSE06. The tests and other runs of ours that the methods' notes cite mostly used earlier builds of the programs."], "on r²SCAN": ["Aligned by the mean electrostatic potential, HSE06's valence-band top lies 0.39 eV below r²SCAN's, and its conduction-band bottom 0.18 eV above r²SCAN's, whose gap is 1.54 eV with the supercell's settings. Unless it is said below, a deep level stays put while those edges move, so its depth changes by that edge's shift.", "With r²SCAN, VASP also relaxed the states that are stable or nearly so in a larger supercell, of 128 atoms whose images lie 16.6 Å apart, and corrected them likewise. That changed their energies by −0.07 eV at 0. The results include those changes, while the structures are the first cell's. Any other charge takes the change of the nearest one that was repeated. Counting from the valence-band top, the first cell alone gave no level in the gap.", "The defect is neutral at every Fermi level, with no level in the gap. No positive state was found to be stable in the gap (though the crossing (+2/0) lies only 0.25 eV inside the valence band).", "At a charge of 0, it has 4 Cd at 2.28 Å, where S had 4 Cd at 2.55 Å.", "At a charge of +2 it or the atoms near it can rearrange, but the best such structure that was found misses being stable by 0.51 eV where it comes nearest: it has 1 S at 1.66 Å and 2 Cd at 2.36 Å, where S had 4 Cd at 2.55 Å (of which 2 Cd are now 3.13 to 4.29 Å away), and lies 1.4 Å off the site, and one S atom has moved 1.5 Å towards the defect's site.", "With the Fermi level at the valence-band top, the formation energy is 2.77 eV at a charge of +1 and 6.53 eV at −2. By these runs those charges are never stable, and in a larger cell the defect may not keep them.", "O₂ is taken as no richer than at 1000 K and 1 bar, and all else is at 0 K.", "At a charge of −1, where it isn't stable, the last carriers may be the band's own, which only so small a cell holds near the defect.", "The chemical potentials rest on energies at 0 K in r²SCAN, by our DFT code, of the elements, the host and any competing phases, each relaxed within its symmetry and searched for lower magnetic states in small cells. Those phases were picked from lists of known and predicted crystals by earlier calculations and learned potentials' estimates, so one may have been missed. Unmeasured cells that seem to be only the host with a little of the guest weren't counted.", "The formation energy depends only on the difference between the two chemical potentials, and other pairs may give the same."], "on HSE06": ["Our DFT code then relaxed the perfect cell and five of the defect's structures in HSE06, on the same lattice. The perfect cell's atoms hardly moved. The valence-band top is the perfect cell's highest level, moved by HSE06's step from its k-point to the true top, and the gap of 2.1 eV is HSE06's by our DFT code.", "At each structure's end our DFT code searched for a lower electronic state, with the net spin free. The atoms were held in that search, so it can miss a state that is lower only once they have moved. For the states that count it found none more than 0.03 eV lower.", "With r²SCAN, VASP also relaxed the states that are stable or nearly so in a larger supercell, of 128 atoms whose images lie 16.6 Å apart, and corrected them likewise. That changed their energies by −0.07 eV at 0. HSE06 wasn't run in that cell, and its energies at those charges are given the same changes. Any other charge takes the change of the nearest one that was repeated.", "The defect is neutral at every Fermi level, with no level found in the gap. No positive state was found to be stable in the gap (though the crossing (+2/0) lies only 0.05 eV inside the valence band). No negative state was found to be stable in the gap.", "Counting from the valence-band top, the study from r²SCAN's energies, in the same gap, has no level in the gap.", "At a charge of 0, it has 4 Cd at 2.28 Å, where S had 4 Cd at 2.55 Å.", "At a charge of +2 it can rearrange, but the best such structure that was found misses being stable by 0.10 eV where it comes nearest: it has 1 S at 1.65 Å and 2 Cd at 2.37 Å, where S had 4 Cd at 2.55 Å (of which 2 Cd are now 3.13 to 4.30 Å away), and lies 1.4 Å off the site, and one S atom has moved 1.5 Å towards the defect's site.", "The defect's own relaxation in HSE06 gained 0.01 eV at +2, 0.01 eV at +1, 0.00 eV at 0, 0.01 eV at −1 and 0.01 eV at −2."], "on DD-RSH-CAM": ["Our DFT code then relaxed the perfect cell and five of the defect's structures in DD-RSH-CAM, on the same lattice. The perfect cell's atoms hardly moved. The valence-band top is the perfect cell's highest level, moved by DD-RSH-CAM's step from its k-point to the true top, and the gap of 2.7 eV is DD-RSH-CAM's by our DFT code. DD-RSH-CAM's share of exact exchange falls from 100% at short range to 18% at long range, which is the inverse of the crystal's electronic permittivity, and is half way between at 0.4 Å.", "At each structure's end our DFT code searched for a lower electronic state, with the net spin free. The atoms were held in that search, so it can miss a state that is lower only once they have moved. For the states that count it found none more than 0.03 eV lower.", "With r²SCAN, VASP also relaxed the states that are stable or nearly so in a larger supercell, of 128 atoms whose images lie 16.6 Å apart, and corrected them likewise. That changed their energies by −0.07 eV at 0. DD-RSH-CAM wasn't run in that cell, and its energies at those charges are given the same changes. Any other charge takes the change of the nearest one that was repeated.", "As the Fermi level rises through the gap, the defect's charge goes from +2 to 0. (+2/0) lies 0.33 eV above the valence-band top and 2.35 eV below the conduction-band bottom. It takes more than one electron at once (negative U), and there the charge +1 lies 1.88 eV higher. No negative state was found to be stable in the gap (though the crossing (0/−1) lies only 0.46 eV inside the conduction band).", "Counting from the valence-band top, the study from r²SCAN's energies, in HSE06's gap of 2.1 eV, has no level in the gap.", "At a charge of 0, it has 4 Cd at 2.26 Å, where S had 4 Cd at 2.55 Å. At a charge of +2, it has 1 S at 1.64 Å and 2 Cd at 2.35 Å, where S had 4 Cd at 2.55 Å (of which 2 Cd are now 3.12 to 4.28 Å away), and lies 1.4 Å off the site, and one S atom has moved 1.5 Å towards the defect's site.", "The defect's own relaxation in DD-RSH-CAM gained 0.02 eV at +2, 0.04 eV at +1, 0.02 eV at 0, 0.02 eV at −1 and 0.03 eV at −2."]}, "run_times": ["HSE06 single point, with a search for lower states, in our DFT code (54 atoms): 550 s on 8 vCPUs (Intel Xeon).", "HSE06 relaxation, with a search for lower states, in our DFT code, 6 runs (54 atoms): 243 to 978 s each on 8 vCPUs (AMD EPYC, Intel Xeon).", "HSE06 band edges of the host in our DFT code (2 atoms): 22 s on 16 vCPUs (Intel Xeon).", "DD-RSH-CAM single point, with a search for lower states, in our DFT code (54 atoms): 1,372 s on 8 vCPUs (Intel Xeon).", "DD-RSH-CAM relaxation, with a search for lower states, in our DFT code, 6 runs (54 atoms): 341 to 2,456 s each on 8 vCPUs (Intel Xeon).", "DD-RSH-CAM band edges of the host in our DFT code (2 atoms): 29 s on 16 vCPUs (Intel Xeon).", "HSE06 single point of a reference in our DFT code, 2 runs (2 to 32 atoms): 10 to 114 s each on 8 vCPUs (AMD EPYC).", "r²SCAN single point, with a search for lower states, in our DFT code, 2 runs (54 atoms): 88 to 99 s each on 8 vCPUs (Intel Xeon).", "r²SCAN single point of a reference in our DFT code, 2 runs (2 to 32 atoms): 9 to 12 s each on 8 vCPUs (AMD EPYC)."]}